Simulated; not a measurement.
{"formula": "Pt2In3", "space_group": "P-3m1", "property": "surface energy and work function", "of": {"face": "(0 0 0 1)", "termination": "In, with Pt at 1.04 Å beneath it as cut"}, "method": {"name": "r²SCAN on a slab", "program": "dft", "known_error": "In our r²SCAN tests, work functions were 0.2 eV too low on average and up to 0.7 (37 faces of 16 crystals), and five elements' mean surface energies within 21% of measurement; compounds' are untested."}, "notes": ["The surface stress is rough: in our test on one face of a metal, it went from 0.8 to 1.9 N/m with the mesh and the thickness.", "The cut breaks 16.6 In–In (3.12 Å) and 11.1 Pt–In (2.72 Å) bonds per nm², for the two new faces together.", "The slab is bare and stoichiometric. A learned potential (PET-OMat) chose its cut and starting positions, from which r²SCAN relaxed it. A reconstruction may have been missed, and no other thickness was tried.", "The values leave out spin–orbit coupling."], "values": {"surface_energy_J_per_m2": 1.03, "work_function_eV": 4.13, "tensile_surface_stress_averaged_over_directions_N_per_m": 2.0, "outer_atoms_move_out_from_slab_middle_A": {"In": -0.03}}, "structure": {"cell": {"a": 4.566, "c": 5.569}, "sites": [["Pt", "2d", "1/3", "2/3", 0.1623], ["In", "1a", 0, 0, 0], ["In", "2d", "1/3", "2/3", 0.6504]], "relaxed_in": "r²SCAN", "starting_structure": "a calculated one from the Materials Project", "slab": {"atoms": 15, "thickness_A": 16.7, "surface_cell": {"a": 4.57, "b": 4.57, "gamma": 120.0}}}, "ground_state": {"method": "r²SCAN", "program": "dft", "energy_above_hull_meV_per_atom": 14, "magnetic_order": "none"}, "run_times": {"this_property": ["The learned potential PET-OMat, first guess at the structure, which DFT may not use (5 atoms): 10 s on 4 vCPUs (Intel Xeon).", "The learned potential PET-OMat, screening and relaxations of candidate slabs, 3 runs (at most 112 atoms): from 20 s (1 face) to 2.1 min (13 faces) on 16 vCPUs (AMD EPYC), summing to 3.2 min.", "r²SCAN relaxation in a fixed cell, 4 runs (cell with vacuum, 4 steps): from 25 s (15 atoms, 64 k-points) to 3.5 min (40 atoms, 25 k-points) on 16 vCPUs (AMD EPYC), summing to 8.4 min.", "r²SCAN single point, 4 runs: from 33 s (10 atoms, 1,088 k-points) to 97 s (40 atoms, 64 k-points, cell with vacuum) on 16 vCPUs (AMD EPYC), summing to 3.8 min.", "r²SCAN single point, 4 runs: from 16 s (5 atoms, 12×12×12 k-mesh) to 96 s (5 atoms, 3,024 k-points) on 4 vCPUs, summing to 4.1 min.", "Together these used 4.4 vCPU-hours.", "These runs were for 4 cuts of its faces together."]}}